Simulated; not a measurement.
{"material": "amorphous Tm₂O₃ on GaN", "family": "amorphous insulators on GaN and silicon carbide", "design": {"channel": "GaN", "host": "Tm", "guest": null, "share": 0.5, "nitrogen": 0}, "what": "one periodic stack of amorphous Tm₂O₃ and GaN(0001), with two interfaces", "formula": "Ga120Tm42H18N120O72", "method": "Quenched from the melt with the learned potential PET-MAD, and partly relaxed in r²SCAN (our DFT code) with the channel's inner planes held. The barriers use this stack's line-up, HSE06 edges for the channel, and dielectric-dependent PBE0 edges for the vibrating glass. The channel is two mirrored halves, whose backs are capped with hydrogen and face each other across a gap.", "check_against_measurements": {"summary": "Barriers for holes were compared with 18 photoemission values from three groups, mostly of simple oxides on GaN. A change of insulator within one group's values was 0.63 eV off, against 1.03 eV for predicting no change, but among the metal oxides alone it was hardly better than predicting no change. Barriers for electrons failed the same check (1.6 eV off, no better than no change), and oxynitrides, the interface's own dipole and the other properties are unchecked.", "properties": {"barrier for holes": {"bar": "missed, with an error in a change of 0.63 eV, where 0.5 was allowed and predicting no change gives 1.03", "least_change_taken_as_resolved": "0.65 eV"}}, "failed": {"barrier for electrons": "an error in a change of 1.63 eV, against a bar of 0.50 and 1.60 for predicting no change"}}, "known_limit": "Against 12 measured cases on GaN and SiC, ten of this method's conduction edges were within about 0.8 eV, as often high as low. MgO's was about 3 eV too low, and that of an oxide of Al and Ti 1.5 eV too high. So a change in the barrier for electrons between insulators was no better than predicting none. Where our DFT code holds a lanthanide's 4f shell in the core, it uses pslibrary's PAW files with an added f projector. That projector was set by agreement with VASP, so a repeat in VASP isn't wholly independent.", "caveats": ["The learned potential treated Tm as Lu. DFT has Tm with its 4f shell in the core, so the edges leave out any 4f levels.", "By our own rule, a cell is partly crystallised if its cations' strongest Bragg peak is over half a perfect crystal's. Glassy ones have 0.15 to 0.4 of it, and some lie between.", "The hybrid's gaps of these glasses can miss those of real films by about 2 eV either way. Silica's is 9.9 eV against a measured 8.9 (Afanas'ev and Stesmans, 2000), and MgO's barriers on GaN are 2.3 eV for holes and 0.1 for electrons, against a measured 1.2 and 2.8 (Supardan and colleagues, 2019)."], "quench_ps": 14.1, "partly_crystallised": false, "strongest_bragg_peak_of_the_cations": 0.362, "barriers_ev": {"electrons": 1.468, "holes": 1.037}, "r2scan_gap_at_one_k_point_ev": 2.402, "largest_force_left_ev_angstrom": 0.088, "structure_from_learned_potential": {"lattice_angstrom": [[9.567, 5.524, 0.0], [-9.567, 5.524, 0.0], [0.0, 0.0, 45.279]], "sites_fractional": [["Ga", 0.9975, 0.4958, 0.6186], ["Ga", 0.1668, 0.8273, 0.6211], ["Ga", 0.9998, 0.9919, 0.6199], ["Ga", 0.1627, 0.3304, 0.6181], ["Ga", 0.3356, 0.6638, 0.6197], ["Ga", 0.3314, 0.1642, 0.6192], ["Ga", 0.4971, 0.495, 0.6178], ["Ga", 0.6673, 0.828, 0.6208], ["Ga", 0.4969, 0.9952, 0.6187], ["Ga", 0.6627, 0.3314, 0.618], ["Ga", 0.8304, 0.6627, 0.6204], ["Ga", 0.8281, 0.1619, 0.6161], ["N", 0.1676, 0.6635, 0.6057], ["N", 0.3302, 0.9958, 0.606], ["N", 0.1634, 0.1618, 0.6055], ["N", 0.3301, 0.496, 0.6049], ["N", 0.502, 0.8315, 0.6057], ["N", 0.4959, 0.3281, 0.6043], ["N", 0.6659, 0.6625, 0.6054], ["N", 0.8335, 0.9941, 0.6056], ["N", 0.6607, 0.1625, 0.6045], ["N", 0.8312, 0.4985, 0.6052], ["N", 0.9995, 0.8264, 0.6063], ["N", 0.9968, 0.3298, 0.6043], ["Ga", 0.1671, 0.6668, 0.5626], ["Ga", 0.3327, 0.9993, 0.5625], ["Ga", 0.1661, 0.1658, 0.5623], ["Ga", 0.3328, 0.4999, 0.5619], ["Ga", 0.5007, 0.8331, 0.5624], ["Ga", 0.4993, 0.3324, 0.5617], ["Ga", 0.6671, 0.6665, 0.5623], ["Ga", 0.8333, 0.9982, 0.5623], ["Ga", 0.6654, 0.1661, 0.5616], ["Ga", 0.8332, 0.5005, 0.5622], ["Ga", 0.0, 0.8323, 0.5627], ["Ga", 0.0001, 0.3336, 0.5615], ["N", 0.0, 0.5, 0.5482], ["N", 0.1667, 0.8333, 0.5482], ["N", 0.0, 0.0, 0.5482], ["N", 0.1667, 0.3333, 0.5482], ["N", 0.3333, 0.6667, 0.5482], ["N", 0.3333, 0.1667, 0.5482], ["N", 0.5, 0.5, 0.5482], ["N", 0.6667, 0.8333, 0.5482], ["N", 0.5, 0.0, 0.5482], ["N", 0.6667, 0.3333, 0.5482], ["N", 0.8333, 0.6667, 0.5482], ["N", 0.8333, 0.1667, 0.5482], ["Ga", 0.0, 0.5, 0.5049], ["Ga", 0.1667, 0.8333, 0.5049], ["Ga", 0.0, 0.0, 0.5049], ["Ga", 0.1667, 0.3333, 0.5049], ["Ga", 0.3333, 0.6667, 0.5049], ["Ga", 0.3333, 0.1667, 0.5049], ["Ga", 0.5, 0.5, 0.5049], ["Ga", 0.6667, 0.8333, 0.5049], ["Ga", 0.5, 0.0, 0.5049], ["Ga", 0.6667, 0.3333, 0.5049], ["Ga", 0.8333, 0.6667, 0.5049], ["Ga", 0.8333, 0.1667, 0.5049], ["N", 0.1667, 0.6667, 0.4908], ["N", 0.3333, 1.0, 0.4908], ["N", 0.1667, 0.1667, 0.4908], ["N", 0.3333, 0.5, 0.4908], ["N", 0.5, 0.8333, 0.4908], ["N", 0.5, 0.3333, 0.4908], ["N", 0.6667, 0.6667, 0.4908], ["N", 0.8333, 1.0, 0.4908], ["N", 0.6667, 0.1667, 0.4908], ["N", 0.8333, 0.5, 0.4908], ["N", 0.0, 0.8333, 0.4908], ["N", 1.0, 0.3333, 0.4908], ["Ga", 0.1667, 0.6667, 0.4476], ["Ga", 0.3333, 1.0, 0.4476], ["Ga", 0.1667, 0.1667, 0.4476], ["Ga", 0.3333, 0.5, 0.4476], ["Ga", 0.5, 0.8333, 0.4476], ["Ga", 0.5, 0.3333, 0.4476], ["Ga", 0.6667, 0.6667, 0.4476], ["Ga", 0.8333, 1.0, 0.4476], ["Ga", 0.6667, 0.1667, 0.4476], ["Ga", 0.8333, 0.5, 0.4476], ["Ga", 0.0, 0.8333, 0.4476], ["Ga", 1.0, 0.3333, 0.4476], ["N", 0.0, 0.5, 0.4334], ["N", 0.1667, 0.8333, 0.4334], ["N", 0.0, 0.0, 0.4334], ["N", 0.1667, 0.3333, 0.4334], ["N", 0.3333, 0.6667, 0.4334], ["N", 0.3333, 0.1667, 0.4334], ["N", 0.5, 0.5, 0.4334], ["N", 0.6667, 0.8333, 0.4334], ["N", 0.5, 0.0, 0.4334], ["N", 0.6667, 0.3333, 0.4334], ["N", 0.8333, 0.6667, 0.4334], ["N", 0.8333, 0.1667, 0.4334], ["Ga", 0.0, 0.5, 0.3902], ["Ga", 0.1667, 0.8333, 0.3902], ["Ga", 0.0, 0.0, 0.3902], ["Ga", 0.1667, 0.3333, 0.3902], ["Ga", 0.3333, 0.6667, 0.3902], ["Ga", 0.3333, 0.1667, 0.3902], ["Ga", 0.5, 0.5, 0.3902], ["Ga", 0.6667, 0.8333, 0.3902], ["Ga", 0.5, 0.0, 0.3902], ["Ga", 0.6667, 0.3333, 0.3902], ["Ga", 0.8333, 0.6667, 0.3902], ["Ga", 0.8333, 0.1667, 0.3902], ["N", 0.1667, 0.6667, 0.3761], ["N", 0.3333, 1.0, 0.3761], ["N", 0.1667, 0.1667, 0.3761], ["N", 0.3333, 0.5, 0.3761], ["N", 0.5, 0.8333, 0.3761], ["N", 0.5, 0.3333, 0.3761], ["N", 0.6667, 0.6667, 0.3761], ["N", 0.8333, 1.0, 0.3761], ["N", 0.6667, 0.1667, 0.3761], ["N", 0.8333, 0.5, 0.3761], ["N", 0.0, 0.8333, 0.3761], ["N", 1.0, 0.3333, 0.3761], ["H", 0.3333, 1.0, 0.3536], ["H", 0.1667, 0.1667, 0.3536], ["H", 0.3333, 0.5, 0.3536], ["H", 0.5, 0.8333, 0.3536], ["H", 0.6667, 0.6667, 0.3536], ["H", 0.6667, 0.1667, 0.3536], ["H", 0.8333, 0.5, 0.3536], ["H", 0.0, 0.8333, 0.3536], ["H", 1.0, 0.3333, 0.3536], ["Ga", 0.9999, 0.5057, 0.9981], ["Ga", 0.1702, 0.8366, 0.0022], ["Ga", 0.9976, 0.0006, 0.0076], ["Ga", 0.1632, 0.341, 0.9972], ["Ga", 0.3327, 0.6702, 0.9981], ["Ga", 0.3317, 0.1669, 0.0025], ["Ga", 0.5003, 0.502, 0.0001], ["Ga", 0.6605, 0.8293, 0.9957], ["Ga", 0.4976, 0.0004, 0.9987], ["Ga", 0.6646, 0.334, 0.0079], ["Ga", 0.8276, 0.6699, 0.999], ["Ga", 0.8334, 0.1695, 0.9999], ["N", 0.1661, 0.6677, 0.0145], ["N", 0.3352, 0.0033, 0.0157], ["N", 0.1632, 0.1719, 0.0138], ["N", 0.3323, 0.5018, 0.0132], ["N", 0.5006, 0.8356, 0.0132], ["N", 0.4985, 0.335, 0.0157], ["N", 0.6643, 0.6693, 0.0141], ["N", 0.8273, 0.9964, 0.0133], ["N", 0.6646, 0.1664, 0.0144], ["N", 0.8319, 0.504, 0.0134], ["N", 0.9973, 0.8327, 0.0148], ["N", 0.9993, 0.339, 0.0135], ["Ga", 0.1674, 0.6661, 0.0572], ["Ga", 0.3344, 0.0001, 0.058], ["Ga", 0.1674, 0.1696, 0.058], ["Ga", 0.3331, 0.5007, 0.0565], ["Ga", 0.5, 0.8328, 0.0563], ["Ga", 0.4989, 0.3342, 0.0588], ["Ga", 0.6663, 0.6677, 0.0569], ["Ga", 0.8296, 0.9984, 0.0575], ["Ga", 0.6658, 0.1645, 0.0581], ["Ga", 0.8356, 0.5024, 0.0577], ["Ga", 0.9998, 0.8317, 0.0583], ["Ga", 0.0008, 0.3348, 0.0567], ["N", 0.0, 0.5, 0.0715], ["N", 0.1667, 0.8333, 0.0715], ["N", 0.0, 0.0, 0.0715], ["N", 0.1667, 0.3333, 0.0715], ["N", 0.3333, 0.6667, 0.0715], ["N", 0.3333, 0.1667, 0.0715], ["N", 0.5, 0.5, 0.0715], ["N", 0.6667, 0.8333, 0.0715], ["N", 0.5, 0.0, 0.0715], ["N", 0.6667, 0.3333, 0.0715], ["N", 0.8333, 0.6667, 0.0715], ["N", 0.8333, 0.1667, 0.0715], ["Ga", 0.0, 0.5, 0.1147], ["Ga", 0.1667, 0.8333, 0.1147], ["Ga", 0.0, 0.0, 0.1147], ["Ga", 0.1667, 0.3333, 0.1147], ["Ga", 0.3333, 0.6667, 0.1147], ["Ga", 0.3333, 0.1667, 0.1147], ["Ga", 0.5, 0.5, 0.1147], ["Ga", 0.6667, 0.8333, 0.1147], ["Ga", 0.5, 0.0, 0.1147], ["Ga", 0.6667, 0.3333, 0.1147], ["Ga", 0.8333, 0.6667, 0.1147], ["Ga", 0.8333, 0.1667, 0.1147], ["N", 0.1667, 0.6667, 0.1289], ["N", 0.3333, 1.0, 0.1289], ["N", 0.1667, 0.1667, 0.1289], ["N", 0.3333, 0.5, 0.1289], ["N", 0.5, 0.8333, 0.1289], ["N", 0.5, 0.3333, 0.1289], ["N", 0.6667, 0.6667, 0.1289], ["N", 0.8333, 1.0, 0.1289], ["N", 0.6667, 0.1667, 0.1289], ["N", 0.8333, 0.5, 0.1289], ["N", 0.0, 0.8333, 0.1289], ["N", 1.0, 0.3333, 0.1289], ["Ga", 0.1667, 0.6667, 0.1721], ["Ga", 0.3333, 1.0, 0.1721], ["Ga", 0.1667, 0.1667, 0.1721], ["Ga", 0.3333, 0.5, 0.1721], ["Ga", 0.5, 0.8333, 0.1721], ["Ga", 0.5, 0.3333, 0.1721], ["Ga", 0.6667, 0.6667, 0.1721], ["Ga", 0.8333, 1.0, 0.1721], ["Ga", 0.6667, 0.1667, 0.1721], ["Ga", 0.8333, 0.5, 0.1721], ["Ga", 0.0, 0.8333, 0.1721], ["Ga", 1.0, 0.3333, 0.1721], ["N", 0.0, 0.5, 0.1862], ["N", 0.1667, 0.8333, 0.1862], ["N", 0.0, 0.0, 0.1862], ["N", 0.1667, 0.3333, 0.1862], ["N", 0.3333, 0.6667, 0.1862], ["N", 0.3333, 0.1667, 0.1862], ["N", 0.5, 0.5, 0.1862], ["N", 0.6667, 0.8333, 0.1862], ["N", 0.5, 0.0, 0.1862], ["N", 0.6667, 0.3333, 0.1862], ["N", 0.8333, 0.6667, 0.1862], ["N", 0.8333, 0.1667, 0.1862], ["Ga", 0.0, 0.5, 0.2294], ["Ga", 0.1667, 0.8333, 0.2294], ["Ga", 0.0, 0.0, 0.2294], ["Ga", 0.1667, 0.3333, 0.2294], ["Ga", 0.3333, 0.6667, 0.2294], ["Ga", 0.3333, 0.1667, 0.2294], ["Ga", 0.5, 0.5, 0.2294], ["Ga", 0.6667, 0.8333, 0.2294], ["Ga", 0.5, 0.0, 0.2294], ["Ga", 0.6667, 0.3333, 0.2294], ["Ga", 0.8333, 0.6667, 0.2294], ["Ga", 0.8333, 0.1667, 0.2294], ["N", 0.1667, 0.6667, 0.2436], ["N", 0.3333, 1.0, 0.2436], ["N", 0.1667, 0.1667, 0.2436], ["N", 0.3333, 0.5, 0.2436], ["N", 0.5, 0.8333, 0.2436], ["N", 0.5, 0.3333, 0.2436], ["N", 0.6667, 0.6667, 0.2436], ["N", 0.8333, 1.0, 0.2436], ["N", 0.6667, 0.1667, 0.2436], ["N", 0.8333, 0.5, 0.2436], ["N", 0.0, 0.8333, 0.2436], ["N", 1.0, 0.3333, 0.2436], ["H", 0.3333, 1.0, 0.2661], ["H", 0.1667, 0.1667, 0.2661], ["H", 0.3333, 0.5, 0.2661], ["H", 0.5, 0.8333, 0.2661], ["H", 0.6667, 0.6667, 0.2661], ["H", 0.6667, 0.1667, 0.2661], ["H", 0.8333, 0.5, 0.2661], ["H", 0.0, 0.8333, 0.2661], ["H", 1.0, 0.3333, 0.2661], ["O", 0.1935, 0.9703, 0.8437], ["Tm", 0.4375, 0.5964, 0.8702], ["Tm", 0.1688, 0.599, 0.6871], ["O", 0.696, 0.2577, 0.896], ["Tm", 0.6796, 0.1543, 0.7511], ["O", 0.7182, 0.0547, 0.8399], ["O", 0.4852, 0.9969, 0.9585], ["O", 0.5708, 0.1271, 0.7912], ["O", 0.6585, 0.8032, 0.6612], ["O", 0.5014, 0.1909, 0.8475], ["O", 0.9641, 0.3435, 0.8257], ["O", 0.5509, 0.4651, 0.8434], ["O", 0.7708, 0.8595, 0.821], ["O", 0.6726, 0.9834, 0.9003], ["O", 0.3258, 0.1653, 0.6606], ["O", 0.6531, 0.7324, 0.8818], ["Tm", 0.3243, 0.0207, 0.9346], ["O", 0.7108, 0.9929, 0.7738], ["Tm", 0.8021, 0.9473, 0.8676], ["O", 0.4331, 0.2748, 0.7891], ["Tm", 0.2318, 0.791, 0.7528], ["O", 0.6067, 0.7537, 0.7212], ["O", 0.5623, 0.5523, 0.771], ["Tm", 0.8388, 0.1724, 0.9181], ["Tm", 0.6264, 0.6198, 0.6885], ["Tm", 0.3617, 0.0337, 0.814], ["O", 0.4669, 0.6628, 0.8234], ["Tm", 0.0046, 0.8154, 0.6897], ["Tm", 0.653, 0.6378, 0.9292], ["O", 0.4857, 0.477, 0.6579], ["O", 0.4336, 0.4788, 0.7157], ["Tm", 0.8826, 0.1342, 0.8055], ["O", 0.1946, 0.932, 0.7807], ["O", 0.8329, 0.1676, 0.9613], ["Tm", 0.5748, 0.8784, 0.8103], ["O", 0.2677, 0.4563, 0.7776], ["Tm", 0.1135, 0.2843, 0.7508], ["O", 0.5092, 0.1635, 0.7191], ["Tm", 0.3426, 0.0232, 0.6872], ["O", 0.8026, 0.3181, 0.7142], ["Tm", 0.1172, 0.0149, 0.7479], ["O", 0.0072, 0.54, 0.9582], ["O", 0.1748, 0.3636, 0.9561], ["Tm", 0.5394, 0.3421, 0.8827], ["Tm", 0.4142, 0.4444, 0.8083], ["O", 0.4148, 0.8967, 0.8379], ["Tm", 0.4173, 0.6212, 0.7463], ["O", 0.4905, 0.9911, 0.6614], ["Tm", 0.4887, 0.342, 0.7422], ["O", 0.6647, 0.3318, 0.6584], ["O", 0.8268, 0.6877, 0.9586], ["Tm", 0.0088, 0.722, 0.9362], ["O", 0.1729, 0.8288, 0.6625], ["O", 0.7901, 0.4652, 0.8439], ["O", 0.1881, 0.9148, 0.7186], ["O", 0.3337, 0.178, 0.9628], ["Tm", 0.6255, 0.3225, 0.8123], ["O", 0.9127, 0.2603, 0.7645], ["O", 0.328, 0.6777, 0.9578], ["O", 0.0234, 0.0807, 0.7803], ["Tm", 0.7771, 0.6305, 0.7621], ["Tm", 0.9532, 0.5397, 0.8128], ["O", 0.9754, 0.11, 0.8953], ["Tm", 0.2264, 0.7968, 0.8744], ["O", 0.697, 0.5147, 0.7195], ["O", 0.7468, 0.5473, 0.8976], ["O", 0.8259, 0.6606, 0.6631], ["O", 0.9043, 0.8236, 0.7353], ["Tm", 0.8743, 0.4574, 0.8856], ["O", 0.0636, 0.6316, 0.9017], ["Tm", 0.7574, 0.6545, 0.8511], ["O", 0.3386, 0.7457, 0.7176], ["Tm", 0.123, 0.0404, 0.8806], ["O", 0.9853, 0.101, 0.721], ["O", 0.172, 0.8593, 0.9628], ["O", 0.4048, 0.9456, 0.9005], ["O", 0.3481, 0.6688, 0.6602], ["Tm", 0.9587, 0.4537, 0.7443], ["Tm", 0.1602, 0.532, 0.93], ["Tm", 0.3168, 0.3304, 0.6831], ["O", 0.0151, 0.1077, 0.8393], ["O", 0.1476, 0.317, 0.6595], ["Tm", 0.9715, 0.1416, 0.6774], ["O", 0.1289, 0.6435, 0.8396], ["Tm", 0.8252, 0.4845, 0.6853], ["O", 0.332, 0.6701, 0.8967], ["Tm", 0.5717, 0.0617, 0.8705], ["O", 0.0029, 0.3676, 0.8985], ["O", 0.9922, 0.4949, 0.6588], ["Tm", 0.0658, 0.3008, 0.8601], ["Tm", 0.5169, 0.8346, 0.687], ["O", 0.4601, 0.4725, 0.9033], ["O", 0.3887, 0.7691, 0.7777], ["O", 0.264, 0.4339, 0.8431], ["Tm", 0.4919, 0.8435, 0.9304], ["O", 0.5139, 0.4838, 0.9604], ["O", 0.0997, 0.6036, 0.776], ["Tm", 0.6684, 0.1706, 0.6827], ["O", 0.1379, 0.898, 0.9073], ["O", 0.6378, 0.8013, 0.9552], ["Tm", 0.2558, 0.6039, 0.8105], ["O", 0.0107, 0.6294, 0.7131], ["Tm", 0.7867, 0.9383, 0.7376], ["Tm", 0.0022, 0.919, 0.8173], ["O", 0.885, 0.6944, 0.8052], ["O", 0.8109, 0.1474, 0.6564], ["O", 0.7811, 0.4358, 0.775], ["O", 0.1306, 0.4431, 0.7209], ["O", 0.9339, 0.8483, 0.8638], ["O", 0.9977, 0.9794, 0.6616], ["Tm", 0.3334, 0.3342, 0.9373], ["O", 0.6748, 0.022, 0.7132], ["O", 0.331, 0.1903, 0.9021], ["O", 0.2656, 0.2181, 0.7293]]}, "structure_after_r2scan": {"lattice_angstrom": [[9.567, 5.524, 0.0], [-9.567, 5.524, 0.0], [0.0, 0.0, 45.279]], "sites_fractional": [["Ga", 0.0025, 0.501, 0.6181], ["Ga", 0.1656, 0.8349, 0.6199], ["Ga", 0.9995, 0.0043, 0.6195], ["Ga", 0.1647, 0.3357, 0.6187], ["Ga", 0.3368, 0.6696, 0.6192], ["Ga", 0.3341, 0.1676, 0.6195], ["Ga", 0.4955, 0.4963, 0.6187], ["Ga", 0.6683, 0.8283, 0.6208], ["Ga", 0.4989, 0.9968, 0.6191], ["Ga", 0.6682, 0.3378, 0.6193], ["Ga", 0.8343, 0.6674, 0.6207], ["Ga", 0.8303, 0.1646, 0.6162], ["N", 0.1695, 0.6707, 0.6053], ["N", 0.3341, 0.0006, 0.6057], ["N", 0.1681, 0.1693, 0.6056], ["N", 0.3316, 0.5007, 0.6048], ["N", 0.505, 0.835, 0.6054], ["N", 0.4999, 0.3321, 0.605], ["N", 0.6666, 0.6619, 0.6058], ["N", 0.8306, 0.996, 0.6048], ["N", 0.6621, 0.167, 0.6052], ["N", 0.8358, 0.5037, 0.6054], ["N", 0.9979, 0.8348, 0.6061], ["N", 0.9987, 0.3329, 0.6042], ["Ga", 0.1675, 0.6678, 0.5624], ["Ga", 0.3335, 0.0002, 0.5625], ["Ga", 0.1669, 0.1671, 0.5624], ["Ga", 0.3331, 0.5002, 0.5621], ["Ga", 0.5012, 0.8337, 0.5625], ["Ga", 0.5, 0.333, 0.5623], ["Ga", 0.6671, 0.6662, 0.5627], ["Ga", 0.8327, 0.9984, 0.5622], ["Ga", 0.6653, 0.1667, 0.5622], ["Ga", 0.8336, 0.501, 0.5624], ["Ga", 0.9994, 0.8332, 0.5628], ["Ga", 0.0004, 0.3337, 0.5616], ["N", 0.0, 0.5, 0.5482], ["N", 0.1667, 0.8333, 0.5482], ["N", 0.0, 0.0, 0.5482], ["N", 0.1667, 0.3333, 0.5482], ["N", 0.3333, 0.6667, 0.5482], ["N", 0.3333, 0.1667, 0.5482], ["N", 0.5, 0.5, 0.5482], ["N", 0.6667, 0.8333, 0.5482], ["N", 0.5, 0.0, 0.5482], ["N", 0.6667, 0.3333, 0.5482], ["N", 0.8333, 0.6667, 0.5482], ["N", 0.8333, 0.1667, 0.5482], ["Ga", 0.0, 0.5, 0.5049], ["Ga", 0.1667, 0.8333, 0.5049], ["Ga", 0.0, 0.0, 0.5049], ["Ga", 0.1667, 0.3333, 0.5049], ["Ga", 0.3333, 0.6667, 0.5049], ["Ga", 0.3333, 0.1667, 0.5049], ["Ga", 0.5, 0.5, 0.5049], ["Ga", 0.6667, 0.8333, 0.5049], ["Ga", 0.5, 0.0, 0.5049], ["Ga", 0.6667, 0.3333, 0.5049], ["Ga", 0.8333, 0.6667, 0.5049], ["Ga", 0.8333, 0.1667, 0.5049], ["N", 0.1667, 0.6667, 0.4908], ["N", 0.3333, 1.0, 0.4908], ["N", 0.1667, 0.1667, 0.4908], ["N", 0.3333, 0.5, 0.4908], ["N", 0.5, 0.8333, 0.4908], ["N", 0.5, 0.3333, 0.4908], ["N", 0.6667, 0.6667, 0.4908], ["N", 0.8333, 1.0, 0.4908], ["N", 0.6667, 0.1667, 0.4908], ["N", 0.8333, 0.5, 0.4908], ["N", 0.0, 0.8333, 0.4908], ["N", 1.0, 0.3333, 0.4908], ["Ga", 0.1667, 0.6667, 0.4476], ["Ga", 0.3333, 1.0, 0.4476], ["Ga", 0.1667, 0.1667, 0.4476], ["Ga", 0.3333, 0.5, 0.4476], ["Ga", 0.5, 0.8333, 0.4476], ["Ga", 0.5, 0.3333, 0.4476], ["Ga", 0.6667, 0.6667, 0.4476], ["Ga", 0.8333, 1.0, 0.4476], ["Ga", 0.6667, 0.1667, 0.4476], ["Ga", 0.8333, 0.5, 0.4476], ["Ga", 0.0, 0.8333, 0.4476], ["Ga", 1.0, 0.3333, 0.4476], ["N", 0.0, 0.5, 0.4334], ["N", 0.1667, 0.8333, 0.4334], ["N", 0.0, 0.0, 0.4334], ["N", 0.1667, 0.3333, 0.4334], ["N", 0.3333, 0.6667, 0.4334], ["N", 0.3333, 0.1667, 0.4334], ["N", 0.5, 0.5, 0.4334], ["N", 0.6667, 0.8333, 0.4334], ["N", 0.5, 0.0, 0.4334], ["N", 0.6667, 0.3333, 0.4334], ["N", 0.8333, 0.6667, 0.4334], ["N", 0.8333, 0.1667, 0.4334], ["Ga", 0.0, 0.5, 0.3902], ["Ga", 0.1667, 0.8333, 0.3902], ["Ga", 0.0, 0.0, 0.3902], ["Ga", 0.1667, 0.3333, 0.3902], ["Ga", 0.3333, 0.6667, 0.3902], ["Ga", 0.3333, 0.1667, 0.3902], ["Ga", 0.5, 0.5, 0.3902], ["Ga", 0.6667, 0.8333, 0.3902], ["Ga", 0.5, 0.0, 0.3902], ["Ga", 0.6667, 0.3333, 0.3902], ["Ga", 0.8333, 0.6667, 0.3902], ["Ga", 0.8333, 0.1667, 0.3902], ["N", 0.1667, 0.6667, 0.3761], ["N", 0.3333, 1.0, 0.3761], ["N", 0.1667, 0.1667, 0.3761], ["N", 0.3333, 0.5, 0.3761], ["N", 0.5, 0.8333, 0.3761], ["N", 0.5, 0.3333, 0.3761], ["N", 0.6667, 0.6667, 0.3761], ["N", 0.8333, 1.0, 0.3761], ["N", 0.6667, 0.1667, 0.3761], ["N", 0.8333, 0.5, 0.3761], ["N", 0.0, 0.8333, 0.3761], ["N", 1.0, 0.3333, 0.3761], ["H", 0.3333, 1.0, 0.3536], ["H", 0.1667, 0.1667, 0.3536], ["H", 0.3333, 0.5, 0.3536], ["H", 0.5, 0.8333, 0.3536], ["H", 0.6667, 0.6667, 0.3536], ["H", 0.6667, 0.1667, 0.3536], ["H", 0.8333, 0.5, 0.3536], ["H", 0.0, 0.8333, 0.3536], ["H", 1.0, 0.3333, 0.3536], ["Ga", 0.0017, 0.5044, 0.998], ["Ga", 0.1699, 0.8344, 0.0018], ["Ga", 0.9982, 0.9991, 0.0071], ["Ga", 0.1648, 0.3388, 0.9973], ["Ga", 0.3336, 0.6686, 0.9986], ["Ga", 0.3331, 0.1644, 0.0025], ["Ga", 0.5009, 0.5002, 0.0001], ["Ga", 0.6619, 0.8266, 0.996], ["Ga", 0.4988, 0.9976, 0.9988], ["Ga", 0.6654, 0.3329, 0.0073], ["Ga", 0.8291, 0.6682, 0.9992], ["Ga", 0.8349, 0.1675, 0.0002], ["N", 0.1669, 0.6666, 0.0147], ["N", 0.3358, 0.0005, 0.0157], ["N", 0.1647, 0.1701, 0.0138], ["N", 0.3333, 0.5, 0.0135], ["N", 0.5023, 0.8336, 0.0135], ["N", 0.4992, 0.3331, 0.0158], ["N", 0.6653, 0.6667, 0.0143], ["N", 0.8282, 0.9945, 0.0138], ["N", 0.6657, 0.1655, 0.0143], ["N", 0.8333, 0.5022, 0.0136], ["N", 0.9983, 0.8318, 0.0149], ["N", 0.0009, 0.3377, 0.0136], ["Ga", 0.1674, 0.6662, 0.0571], ["Ga", 0.3343, 0.9996, 0.0578], ["Ga", 0.1674, 0.1693, 0.0577], ["Ga", 0.3331, 0.5006, 0.0564], ["Ga", 0.5002, 0.8327, 0.0563], ["Ga", 0.4991, 0.3342, 0.0586], ["Ga", 0.6663, 0.6674, 0.0568], ["Ga", 0.83, 0.998, 0.0573], ["Ga", 0.6658, 0.1644, 0.0577], ["Ga", 0.8357, 0.5022, 0.0575], ["Ga", 0.9998, 0.8317, 0.0581], ["Ga", 0.0012, 0.335, 0.0565], ["N", 0.0, 0.5, 0.0715], ["N", 0.1667, 0.8333, 0.0715], ["N", 0.0, 0.0, 0.0715], ["N", 0.1667, 0.3333, 0.0715], ["N", 0.3333, 0.6667, 0.0715], ["N", 0.3333, 0.1667, 0.0715], ["N", 0.5, 0.5, 0.0715], ["N", 0.6667, 0.8333, 0.0715], ["N", 0.5, 0.0, 0.0715], ["N", 0.6667, 0.3333, 0.0715], ["N", 0.8333, 0.6667, 0.0715], ["N", 0.8333, 0.1667, 0.0715], ["Ga", 0.0, 0.5, 0.1147], ["Ga", 0.1667, 0.8333, 0.1147], ["Ga", 0.0, 0.0, 0.1147], ["Ga", 0.1667, 0.3333, 0.1147], ["Ga", 0.3333, 0.6667, 0.1147], ["Ga", 0.3333, 0.1667, 0.1147], ["Ga", 0.5, 0.5, 0.1147], ["Ga", 0.6667, 0.8333, 0.1147], ["Ga", 0.5, 0.0, 0.1147], ["Ga", 0.6667, 0.3333, 0.1147], ["Ga", 0.8333, 0.6667, 0.1147], ["Ga", 0.8333, 0.1667, 0.1147], ["N", 0.1667, 0.6667, 0.1289], ["N", 0.3333, 1.0, 0.1289], ["N", 0.1667, 0.1667, 0.1289], ["N", 0.3333, 0.5, 0.1289], ["N", 0.5, 0.8333, 0.1289], ["N", 0.5, 0.3333, 0.1289], ["N", 0.6667, 0.6667, 0.1289], ["N", 0.8333, 1.0, 0.1289], ["N", 0.6667, 0.1667, 0.1289], ["N", 0.8333, 0.5, 0.1289], ["N", 0.0, 0.8333, 0.1289], ["N", 1.0, 0.3333, 0.1289], ["Ga", 0.1667, 0.6667, 0.1721], ["Ga", 0.3333, 1.0, 0.1721], ["Ga", 0.1667, 0.1667, 0.1721], ["Ga", 0.3333, 0.5, 0.1721], ["Ga", 0.5, 0.8333, 0.1721], ["Ga", 0.5, 0.3333, 0.1721], ["Ga", 0.6667, 0.6667, 0.1721], ["Ga", 0.8333, 1.0, 0.1721], ["Ga", 0.6667, 0.1667, 0.1721], ["Ga", 0.8333, 0.5, 0.1721], ["Ga", 0.0, 0.8333, 0.1721], ["Ga", 1.0, 0.3333, 0.1721], ["N", 0.0, 0.5, 0.1862], ["N", 0.1667, 0.8333, 0.1862], ["N", 0.0, 0.0, 0.1862], ["N", 0.1667, 0.3333, 0.1862], ["N", 0.3333, 0.6667, 0.1862], ["N", 0.3333, 0.1667, 0.1862], ["N", 0.5, 0.5, 0.1862], ["N", 0.6667, 0.8333, 0.1862], ["N", 0.5, 0.0, 0.1862], ["N", 0.6667, 0.3333, 0.1862], ["N", 0.8333, 0.6667, 0.1862], ["N", 0.8333, 0.1667, 0.1862], ["Ga", 0.0, 0.5, 0.2294], ["Ga", 0.1667, 0.8333, 0.2294], ["Ga", 0.0, 0.0, 0.2294], ["Ga", 0.1667, 0.3333, 0.2294], ["Ga", 0.3333, 0.6667, 0.2294], ["Ga", 0.3333, 0.1667, 0.2294], ["Ga", 0.5, 0.5, 0.2294], ["Ga", 0.6667, 0.8333, 0.2294], ["Ga", 0.5, 0.0, 0.2294], ["Ga", 0.6667, 0.3333, 0.2294], ["Ga", 0.8333, 0.6667, 0.2294], ["Ga", 0.8333, 0.1667, 0.2294], ["N", 0.1667, 0.6667, 0.2436], ["N", 0.3333, 1.0, 0.2436], ["N", 0.1667, 0.1667, 0.2436], ["N", 0.3333, 0.5, 0.2436], ["N", 0.5, 0.8333, 0.2436], ["N", 0.5, 0.3333, 0.2436], ["N", 0.6667, 0.6667, 0.2436], ["N", 0.8333, 1.0, 0.2436], ["N", 0.6667, 0.1667, 0.2436], ["N", 0.8333, 0.5, 0.2436], ["N", 0.0, 0.8333, 0.2436], ["N", 1.0, 0.3333, 0.2436], ["H", 0.3333, 1.0, 0.2661], ["H", 0.1667, 0.1667, 0.2661], ["H", 0.3333, 0.5, 0.2661], ["H", 0.5, 0.8333, 0.2661], ["H", 0.6667, 0.6667, 0.2661], ["H", 0.6667, 0.1667, 0.2661], ["H", 0.8333, 0.5, 0.2661], ["H", 0.0, 0.8333, 0.2661], ["H", 1.0, 0.3333, 0.2661], ["O", 0.2025, 0.9501, 0.8431], ["Tm", 0.4428, 0.5804, 0.8703], ["Tm", 0.183, 0.5492, 0.6865], ["O", 0.7047, 0.2467, 0.896], ["Tm", 0.6851, 0.1314, 0.7507], ["O", 0.7259, 0.0373, 0.8404], ["O", 0.4876, 0.9894, 0.9589], ["O", 0.5818, 0.1049, 0.7918], ["O", 0.6584, 0.7901, 0.6608], ["O", 0.5067, 0.1727, 0.8473], ["O", 0.9674, 0.321, 0.8226], ["O", 0.5546, 0.4488, 0.8445], ["O", 0.7805, 0.8443, 0.8215], ["O", 0.682, 0.972, 0.9011], ["O", 0.3356, 0.1696, 0.6609], ["O", 0.6585, 0.7184, 0.8818], ["Tm", 0.3268, 0.0111, 0.9343], ["O", 0.708, 0.9638, 0.7732], ["Tm", 0.8105, 0.9322, 0.8684], ["O", 0.4391, 0.2512, 0.7888], ["Tm", 0.2268, 0.7504, 0.749], ["O", 0.6264, 0.7451, 0.7209], ["O", 0.5769, 0.5297, 0.7723], ["Tm", 0.8481, 0.1631, 0.9182], ["Tm", 0.6318, 0.6034, 0.6883], ["Tm", 0.3687, 0.0073, 0.8124], ["O", 0.4759, 0.6412, 0.8224], ["Tm", 0.0025, 0.862, 0.6855], ["Tm", 0.6567, 0.6277, 0.9288], ["O", 0.4737, 0.4716, 0.6587], ["O", 0.4429, 0.4632, 0.7171], ["Tm", 0.8851, 0.1047, 0.8049], ["O", 0.1991, 0.8956, 0.7805], ["O", 0.8391, 0.1584, 0.9617], ["Tm", 0.5794, 0.8575, 0.8107], ["O", 0.2773, 0.4366, 0.7765], ["Tm", 0.133, 0.2507, 0.7522], ["O", 0.5225, 0.1454, 0.7201], ["Tm", 0.3411, 0.0158, 0.6864], ["O", 0.8258, 0.3104, 0.7116], ["Tm", 0.1289, 0.982, 0.7478], ["O", 0.0097, 0.5351, 0.9582], ["O", 0.1778, 0.3569, 0.9565], ["Tm", 0.5494, 0.3275, 0.8828], ["Tm", 0.4198, 0.4209, 0.8088], ["O", 0.4206, 0.8752, 0.8388], ["Tm", 0.448, 0.6149, 0.7488], ["O", 0.4936, 0.9872, 0.6619], ["Tm", 0.5012, 0.324, 0.742], ["O", 0.6877, 0.3524, 0.6598], ["O", 0.8282, 0.6811, 0.9591], ["Tm", 0.0066, 0.7133, 0.9347], ["O", 0.1641, 0.8624, 0.6598], ["O", 0.7922, 0.4479, 0.844], ["O", 0.1904, 0.8858, 0.7167], ["O", 0.3379, 0.1712, 0.963], ["Tm", 0.6323, 0.2998, 0.812], ["O", 0.9187, 0.2124, 0.7609], ["O", 0.3294, 0.6739, 0.9587], ["O", 0.0228, 0.045, 0.7791], ["Tm", 0.7897, 0.6082, 0.7613], ["Tm", 0.9593, 0.5201, 0.8131], ["O", 0.9859, 0.0998, 0.8948], ["Tm", 0.2331, 0.7854, 0.8738], ["O", 0.7061, 0.4978, 0.7193], ["O", 0.7607, 0.5407, 0.8993], ["O", 0.8413, 0.6714, 0.6642], ["O", 0.9127, 0.7989, 0.7352], ["Tm", 0.884, 0.4494, 0.8855], ["O", 0.0735, 0.6231, 0.9021], ["Tm", 0.7618, 0.6416, 0.8496], ["O", 0.3494, 0.6997, 0.7181], ["Tm", 0.1348, 0.0318, 0.879], ["O", 0.0103, 0.0614, 0.7173], ["O", 0.1667, 0.8543, 0.9626], ["O", 0.4106, 0.9336, 0.9008], ["O", 0.3531, 0.6814, 0.6591], ["Tm", 0.9711, 0.4166, 0.746], ["Tm", 0.1657, 0.5258, 0.93], ["Tm", 0.3082, 0.3186, 0.685], ["O", 0.0272, 0.0927, 0.8384], ["O", 0.1546, 0.3409, 0.6601], ["Tm", 0.9682, 0.179, 0.6851], ["O", 0.1321, 0.6161, 0.8411], ["Tm", 0.8615, 0.5015, 0.6876], ["O", 0.3429, 0.657, 0.8982], ["Tm", 0.5788, 0.0466, 0.8707], ["O", 0.012, 0.3577, 0.8983], ["O", 0.014, 0.5069, 0.6581], ["Tm", 0.0674, 0.286, 0.8588], ["Tm", 0.5278, 0.8287, 0.6877], ["O", 0.4707, 0.4599, 0.9034], ["O", 0.3934, 0.7503, 0.778], ["O", 0.2691, 0.4162, 0.843], ["Tm", 0.4965, 0.8347, 0.9306], ["O", 0.5132, 0.4774, 0.9607], ["O", 0.1059, 0.5743, 0.777], ["Tm", 0.669, 0.1752, 0.6819], ["O", 0.145, 0.888, 0.9064], ["O", 0.6414, 0.7933, 0.956], ["Tm", 0.2617, 0.5844, 0.8102], ["O", 0.0495, 0.5943, 0.7171], ["Tm", 0.8086, 0.9293, 0.738], ["Tm", 0.011, 0.8976, 0.8168], ["O", 0.8902, 0.6732, 0.8052], ["O", 0.8146, 0.1542, 0.6559], ["O", 0.7916, 0.406, 0.7738], ["O", 0.1186, 0.365, 0.7162], ["O", 0.9418, 0.8324, 0.8638], ["O", 0.9975, 0.0206, 0.66], ["Tm", 0.3356, 0.3243, 0.9369], ["O", 0.7072, 0.0224, 0.7108], ["O", 0.3385, 0.1789, 0.9023], ["O", 0.2813, 0.1928, 0.7297]]}, "definitions": "The barrier for holes is the channel's valence edge less the insulator's, and that for electrons is the insulator's conduction edge less the channel's. By our own rule, the glass's valence edge passes over one filled level for every 20 anions, which in oxides usually puts it 0.2 to 0.7 eV under the highest, and with nitrogen can put it further. Its conduction edge passes over up to as many empty levels that are spread over fewer than ten atoms.", "run_times": ["r²SCAN and HSE06 on the channel's crystal in our DFT code (4 atoms): 11 s on 16 vCPUs (Intel Xeon).", "melt, quench and vibrations of the glass with PET-MAD, 6 runs (100 atoms): 1,040 to 2,305 s each on 4 vCPUs (AMD EPYC, Intel Xeon).", "r²SCAN relaxation of the glass in our DFT code, 6 runs (100 atoms): 101 to 878 s each on 16 vCPUs (AMD EPYC, Intel Xeon).", "levels of the glass in our DFT code, once with HSE06 and twice with dielectric-dependent PBE0, 6 runs (100 atoms): 205 to 472 s each on 16 vCPUs (AMD EPYC, Intel Xeon).", "melt and quench of the insulator on the channel with PET-MAD, 10 runs (282 atoms): 677 to 1,463 s each on 16 vCPUs (AMD EPYC, Intel Xeon).", "r²SCAN relaxation of the stack in our DFT code, 10 runs (372 atoms): 335 to 984 s each on 16 vCPUs (AMD EPYC, Intel Xeon)."]}